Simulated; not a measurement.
{"material": "amorphous Hf₅₃Ti₂₅Si₂₂ oxide", "nominal_atomic_percent": {"Hf": 17.67, "O": 66.67, "Si": 7.33, "Ti": 8.33}, "how_its_cells_were_made": "The learned potential PET-MAD-S 1.6 cooled 6 melts of about 100 atoms (starting temperature 4200 to 4300 K) at 91 to 95 K/ps, with its pressure corrected to DFT's, to 45% of their starting temperature, and then to 300 K in a few ps. VASP, in r²SCAN+rVV10 without spin, then relaxed each glass's atoms and volume at 0 K. Springs kept the hot anions from pairing. So fast a quench leaves more disorder than a real glass has, and the composition may really crystallise or unmix.", "cells": 6, "density": {"method": "The volume that VASP's r²SCAN+rVV10 gave after the learned potential's quench.", "known_error": "It was 4% from the measured density (root mean square) in 45 oxide glasses and dense films.", "g_per_cm3": 6.56}, "thermal_conductivity": {"method": "Calculated by the harmonic theory of Allen and Feldman, in r²SCAN+rVV10 without spin, by our plane-wave PAW DFT code. That relaxed each cell's atoms again at its volume, to 0.003 eV/Å, and found its force constants by perturbation theory, at 500 eV and Γ. They were interpolated to 4×4×4 wavevectors, with the long-ranged forces of the Born charges. A mode's diffusivity sums its couplings to the others by the heat flux, and we gave that sum's delta function a Gaussian's standard deviation of 1.2 to 1.3 meV, which is four spacings of the lower half of the modes. The modes have Bose–Einstein statistics, and the structure is frozen at every temperature. Anharmonicity, the long free paths of sound waves, any electrons' heat and a film's interfaces are left out.", "known_error": "It usually reads low, and it failed its check on films. For about 55 bulk oxide glasses at room temperature, it gave a median 0.8 of the measured value, and 0.65 to 1.1 for eight in ten. About a quarter of those were measured as diffusivities, which we multiplied by our own heat capacities. For 19 oxide and nitride films the median was 0.8 too, but that range was 0.5 to 1.6, and it predicted the changes between one laboratory's films no better than assuming none. In–Zn and In–Ga–Zn oxides read 0.45 to 0.75, and no oxide of Hf or Zr could be checked. Other temperatures are nearly unchecked, and the cold values can be much lower still, as Si₃N₄'s was at 100 K.", "numerical_tests": "In tests on three to fourteen oxide cells each, other k-points, a higher cutoff or HSE06 moved the value at 300 K by under 2%. Twice the atoms moved Al₂O₃'s by 2%, and SiO₂'s by −1 ± 8%. VASP's force constants, with our own sum, agreed within 3% in two cells.", "cautions": ["Some of these results are doubtful; see the notes after them."], "at_300_k_w_per_m_k": 0.773, "its_standard_error_over_the_cells": 0.02, "by_cell_at_300_k_w_per_m_k": {"1": 0.843, "2": 0.796, "3": 0.747, "4": 0.79, "5": 0.723, "6": 0.74}, "thermal_diffusivity_at_300_k_mm2_per_s": 0.321, "by_temperature_w_per_m_k": {"100 K": 0.362, "150 K": 0.511, "200 K": 0.625, "250 K": 0.71, "300 K": 0.773, "400 K": 0.855, "500 K": 0.903, "600 K": 0.932}, "notes_on_the_results": {"cautions": ["In cell 1, some interpolated modes away from Γ are imaginary, and are left out."]}}, "minimum_thermal_conductivity": {"method": "Cahill and Pohl's formula, for comparison, with the speeds of sound from Voigt's averages of VASP's r²SCAN+rVV10 elastic constants. For those a learned potential proposed how the ions follow a strain.", "known_error": "For about 75 oxides and nitrides, the value at 300 K was a median 1.0 times the measured one, and 0.7 to 1.6 for eight in ten. Such cells' Young's moduli average about a fifth under the measured ones, so the speeds are probably a tenth low.", "longitudinal_and_transverse_speeds_km_per_s": [5.04, 2.74], "at_300_k_w_per_m_k": 0.98, "at_high_temperature_w_per_m_k": 1.1}, "thermodynamics": {"method": "Our harmonic sums over the same r²SCAN+rVV10 modes of our DFT code, at constant volume.", "known_error": "They weren't checked against measurements. They leave out anharmonicity, expansion, the glass transition and the configurational entropy.", "heat_capacity_j_per_g_k": {"100 K": 0.144, "150 K": 0.221, "200 K": 0.282, "250 K": 0.33, "300 K": 0.367, "400 K": 0.416, "500 K": 0.446, "600 K": 0.465}, "vibrational_entropy_at_300_k_j_per_k_and_mole_of_atoms": 18.1, "zero_point_energy_mev_per_atom": 77.7}, "vibrations": {"method": "Our sums over the same harmonic r²SCAN+rVV10 modes and Allen–Feldman diffusivities of our DFT code, with the cells pooled. A participation ratio is 1 where all atoms share a mode's energy equally.", "known_error": "They weren't checked against measurements. In four cells of various glasses, VASP's wavenumbers agreed within about 5 cm⁻¹ (root mean square). So small a cell describes the lowest band poorly, and overstates a localised mode's participation ratio.", "columns": ["per cent of the modes", "their mean diffusivity in mm²/s", "per cent of the conductivity at 300 K", "their mean participation ratio at Γ", "per cent of the infrared intensity at Γ, by the Born charges of every cell"], "by_wavenumber_per_cm": {"0 to 100": [8.2, 0.536, 19.1, 0.19, 0.8], "100 to 200": [16.0, 0.353, 23.7, 0.31, 4.1], "200 to 300": [15.0, 0.291, 17.0, 0.39, 10.7], "300 to 400": [13.8, 0.282, 13.7, 0.37, 15.5], "400 to 500": [13.2, 0.27, 10.8, 0.33, 18.2], "500 to 600": [11.3, 0.272, 7.8, 0.31, 15.5], "600 to 700": [6.8, 0.289, 4.0, 0.25, 8.9], "700 to 800": [5.1, 0.241, 2.0, 0.19, 5.9], "800 to 900": [4.2, 0.182, 1.0, 0.11, 7.3], "900 to 1000": [3.4, 0.133, 0.4, 0.09, 5.6], "1000 to 1100": [2.7, 0.148, 0.3, 0.06, 6.5], "1100 to 1200": [0.3, 0.086, 0.0, 0.04, 0.7], "1200 to 1300": [0.1, 0.085, 0.0, 0.02, 0.2]}}, "dielectric_response": {"method": "Perturbation theory in r²SCAN+rVV10 by our DFT code, on a shifted 2×2×2 mesh, with the ions' part from the harmonic modes at Γ. One soft mode can dominate that part in a cell, so these are medians over every cell.", "known_error": "These weren't themselves checked against measurements. In 356 oxide cells both constants were a median 2% above those of a method in VASP, whose static constant erred by about 25% against measured oxides. That one was 1.6 to 1.8 times too high for five of nine films with much La or Zr, and only 0.4 to 0.6 of the four highest measured constants, those of Nb₂O₅, SrTa₂O₆, LaLuO₃ and a bismuth borate.", "electronic_dielectric_constant": 4.13, "static_dielectric_constant": 17.4, "mean_born_charges_e": {"Hf": 5.01, "O": -2.33, "Si": 3.69, "Ti": 4.67}}, "run_times": ["r²SCAN+rVV10 relaxation, perturbation theory with a field and Allen–Feldman sums in our DFT code, 6 runs (99 to 102 atoms): 617 to 1,080 s each on 16 vCPUs (AMD EPYC, Intel Xeon)."]}